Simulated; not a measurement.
{"formula": "C5H8ClN3", "space_group": "C2/m", "property": "large polarons", "method": {"name": "r²SCAN+rVV10, by Fröhlich's model and Feynman's solution of it, from the band masses, the Born charges and the vibrations at Γ, with the response to a field in r²SCAN", "program": "dft", "known_error": "In our tests on six simple semiconductors and halides, the electrons' coupling lay within 20% of the value that follows from measurements in five (listed by Devreese, arXiv:cond-mat/0004497) and was half of it in CuCl (whose measured phonon we took from memory), and holes, edges of d or f bands and compounds of Pb, Bi or Po weren't tested."}, "notes": ["Masses are in electron masses, at the polar phonons' energy from each band edge, and α is the Fröhlich coupling. The model leaves out short-range forces, which can trap a carrier whatever its α.", "Here k is in the reciprocal vectors of the cell that is given.", "The remaining notes are on the crystal's structure and ground state.", "In a crystal of molecules, the gap in r²SCAN+rVV10 was typically 35 to 45% narrower than by G₀W₀ in our tests."], "caution": "Some of these results are doubtful; see the notes after them.", "structure": {"cell": {"a": 10.729, "b": 9.035, "c": 6.634, "beta": 96.8}, "sites": [["C", "4i", 0.2082, 0, 0.349], ["C", "8j", 0.0171, 0.1326, 0.2577], ["C", "8j", 0.1458, 0.1339, 0.3191], ["H", "4i", 0.1398, 0, 0.8083], ["H", "4i", 0.3083, 0, 0.3968], ["H", "8j", 0.0032, 0.3498, 0.7986], ["H", "8j", 0.1374, 0.2501, 0.857], ["H", "8j", 0.1927, 0.2396, 0.3398], ["N", "4i", 0.0429, 0, 0.7687], ["N", "8j", 0.0523, 0.2566, 0.7736], ["Cl", "4i", 0.331, 0, 0.8763]], "relaxed_in": "r²SCAN+rVV10", "starting_structure": "a measured one from the Crystallography Open Database"}, "values": {"electron_frohlich_coupling": 5.02, "electron_polaron_binding_meV": 229, "electron_polaron_mass_m_e": null, "hole_frohlich_coupling": 8.58, "hole_polaron_binding_meV": null, "hole_polaron_mass_m_e": null, "mean_longitudinal_polar_phonon_meV": 42}, "ground_state": {"method": "r²SCAN+rVV10", "program": "dft", "energy_above_hull_meV_per_atom": 117, "magnetic_order": "none"}, "notes_on_the_results": {"notes": ["ε∞ is 2.95 and ε₀ is 4.97, and 1/ε∞ − 1/ε₀, as a mean over directions, is 0.137. The longitudinal polar modes that screen most lie between 14 and 177 meV. One mean stands for them only roughly.", "Electrons, at the zone-boundary point k = (1, 0, −0.5): the conductivity mass is 3.1, and α uses ⟨√m⟩² = 3.4. Summed over the polar modes, α is 5.02, and with a mean phonon of 42 meV the length √(ħ/2mω) is 5.2 Å. The polaron is bound by 229 meV, and its mass is 16. With the band's anisotropy, the coupling is taken to add to the polaron's mass as α = 5.50 would in a round band. The polaron's mass counts as no value, since at so strong a coupling it rises steeply with any error in α, and the carrier may trap itself.", "Holes, at Γ: the conductivity mass is 8.0, and α uses ⟨√m⟩² = 9.6. Summed over the polar modes, α is 8.58, and with a mean phonon of 42 meV the length √(ħ/2mω) is 3.1 Å. The polaron is bound by 445 meV, and its mass is 590. By direction and band, the masses run from about 4.3 to 31 or more, so one mass stands for them only roughly. The polaron's binding and mass count as no value, since so strongly coupled a carrier may well trap itself and hop, which a large polaron's model doesn't describe."]}, "run_times": {"this_property": ["r²SCAN+rVV10 finite-difference Γ-point phonons with their ground state (34 atoms, 30 k-points): 5.1 min on 16 vCPUs (Intel Xeon).", "r²SCAN DFPT permittivity and Born charges with their ground state (34 atoms, 30 k-points, further k-points of its own for the field's response): 20 s on 16 vCPUs (Intel Xeon).", "r²SCAN+rVV10 single point with band energies, 2 runs (34 atoms, 30 k-points, bands at 105 k-points): 9 to 13 s each on 16 vCPUs.", "Together these used 93 vCPU-minutes."]}}